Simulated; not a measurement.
{"formula": "AlVO4", "space_group": "Cmcm", "property": "infrared spectrum", "method": {"name": "r²SCAN, from the harmonic vibrations at Γ and the Born charges", "program": "dft", "known_error": "In our tests of r²SCAN on 200 measured infrared and Raman lines of 41 crystals, half of the frequencies were within 1.6% and nine in ten within 7%, soft ones worst, but no intensity was compared with a measurement."}, "notes": ["By symmetry, the optical modes are 5Ag + 4B1g + 2B2g + 4B3g, seen in Raman spectra alone; 5B1u + 6B2u + 4B3u, seen in infrared spectra alone; and 3Au, seen in neither.", "Only a few kinds of bond are examined in naming a mode's motion, so it may also stretch others.", "The lines are at their harmonic, transverse frequencies. Stability away from Γ wasn't calculated. Intensities are areas, averaged over directions and for a mole of the formula as it's written. A relative one has the largest as 100, and is null where symmetry forbids the line. Brackets give the direction of the field that is absorbed. Only the main shares of the kinetic energy are given.", "The remaining notes are on the crystal's structure and ground state.", "In our tests on thirteen oxides of pentavalent V, the gap in r²SCAN was from 13% narrower than the measured one to 30% wider, and more often wider."], "caution": "Some of these results are doubtful; see the notes after them.", "values": {"infrared_active_lines": 15, "strongest_line_cm-1": 436, "its_intensity_km_per_mol": 1111, "total_intensity_km_per_mol": 5530, "highest_polar_longitudinal_frequency_cm-1": 1060, "lines": [{"frequency_cm-1": 190, "symmetry": "B3g", "relative_intensity": null, "raman_active": true, "kinetic_energy": "O 51%, V 49%", "motion": "shifts VO₄ groups"}, {"frequency_cm-1": 214, "symmetry": "B1g", "relative_intensity": null, "raman_active": true, "kinetic_energy": "O 62%, V 38%", "motion": "shifts VO₄ groups"}, {"frequency_cm-1": 243, "symmetry": "B1u (∥ c)", "relative_intensity": 5, "raman_active": false, "kinetic_energy": "O 58%, Al 42%"}, {"frequency_cm-1": 249, "symmetry": "Au", "relative_intensity": null, "raman_active": false, "kinetic_energy": "O 89%", "motion": "bends VO₄ groups"}, {"frequency_cm-1": 252, "symmetry": "B1g", "relative_intensity": null, "raman_active": true, "kinetic_energy": "O 80%, V 20%", "motion": "turns VO₄ groups"}, {"frequency_cm-1": 255, "symmetry": "Ag", "relative_intensity": null, "raman_active": true, "kinetic_energy": "V 58%, O 42%", "motion": "shifts VO₄ groups"}, {"frequency_cm-1": 265, "symmetry": "B1u (∥ c)", "relative_intensity": 2, "raman_active": false, "kinetic_energy": "Al 55%, V 27%, O 18%"}, {"frequency_cm-1": 289, "symmetry": "B3u (∥ a)", "relative_intensity": 6, "raman_active": false, "kinetic_energy": "O 91%", "motion": "turns VO₄ groups"}, {"frequency_cm-1": 308, "symmetry": "Au", "relative_intensity": null, "raman_active": false, "kinetic_energy": "Al 85%"}, {"frequency_cm-1": 310, "symmetry": "B2g", "relative_intensity": null, "raman_active": true, "kinetic_energy": "O 100%", "motion": "turns VO₄ groups"}, {"frequency_cm-1": 349, "symmetry": "B3u (∥ a)", "relative_intensity": 4, "raman_active": false, "kinetic_energy": "O 76%, V 24%", "motion": "bends VO₄ groups"}, {"frequency_cm-1": 380, "symmetry": "B3g", "relative_intensity": null, "raman_active": true, "kinetic_energy": "O 79%, V 21%", "motion": "bends VO₄ groups"}, {"frequency_cm-1": 388, "symmetry": "B2u (∥ b)", "relative_intensity": 12, "raman_active": false, "kinetic_energy": "O 44%, Al 39%, V 17%"}, {"frequency_cm-1": 410, "symmetry": "B2g", "relative_intensity": null, "raman_active": true, "kinetic_energy": "O 100%", "motion": "bends VO₄ groups"}, {"frequency_cm-1": 413, "symmetry": "Ag", "relative_intensity": null, "raman_active": true, "kinetic_energy": "O 93%", "motion": "bends VO₄ groups"}, {"frequency_cm-1": 424, "symmetry": "B2u (∥ b)", "relative_intensity": 35, "raman_active": false, "kinetic_energy": "O 66%, V 21%", "motion": "bends VO₄ groups"}, {"frequency_cm-1": 436, "symmetry": "B3u (∥ a)", "relative_intensity": 100, "raman_active": false, "kinetic_energy": "Al 69%, O 28%", "motion": "stretches Al–O"}, {"frequency_cm-1": 438, "symmetry": "Ag", "relative_intensity": null, "raman_active": true, "kinetic_energy": "O 95%", "motion": "bends VO₄ groups"}, {"frequency_cm-1": 447, "symmetry": "B1g", "relative_intensity": null, "raman_active": true, "kinetic_energy": "O 92%", "motion": "bends VO₄ groups"}, {"frequency_cm-1": 462, "symmetry": "B1u (∥ c)", "relative_intensity": 18, "raman_active": false, "kinetic_energy": "Al 54%, O 44%", "motion": "stretches Al–O"}, {"frequency_cm-1": 473, "symmetry": "B1u (∥ c)", "relative_intensity": 39, "raman_active": false, "kinetic_energy": "O 65%, Al 30%", "motion": "bends VO₄ groups"}, {"frequency_cm-1": 487, "symmetry": "B3g", "relative_intensity": null, "raman_active": true, "kinetic_energy": "O 99%", "motion": "stretches Al–O"}, {"frequency_cm-1": 494, "symmetry": "Au", "relative_intensity": null, "raman_active": false, "kinetic_energy": "O 96%", "motion": "turns VO₄ groups"}, {"frequency_cm-1": 501, "symmetry": "B2u (∥ b)", "relative_intensity": 47, "raman_active": false, "kinetic_energy": "O 61%, Al 38%", "motion": "stretches Al–O"}, {"frequency_cm-1": 536, "symmetry": "B2u (∥ b)", "relative_intensity": 2, "raman_active": false, "kinetic_energy": "Al 88%", "motion": "stretches Al–O"}, {"frequency_cm-1": 660, "symmetry": "B1g", "relative_intensity": null, "raman_active": true, "kinetic_energy": "O 66%, V 34%", "motion": "stretches V–O antisymmetrically"}, {"frequency_cm-1": 689, "symmetry": "B3u (∥ a)", "relative_intensity": 89, "raman_active": false, "kinetic_energy": "O 60%, V 37%", "motion": "stretches V–O antisymmetrically"}, {"frequency_cm-1": 783, "symmetry": "Ag", "relative_intensity": null, "raman_active": true, "kinetic_energy": "O 83%, V 17%", "motion": "stretches V–O"}, {"frequency_cm-1": 792, "symmetry": "B2u (∥ b)", "relative_intensity": 27, "raman_active": false, "kinetic_energy": "O 88%", "motion": "stretches V–O"}, {"frequency_cm-1": 920, "symmetry": "B1u (∥ c)", "relative_intensity": 71, "raman_active": false, "kinetic_energy": "O 71%, V 29%", "motion": "stretches V–O antisymmetrically"}, {"frequency_cm-1": 964, "symmetry": "B3g", "relative_intensity": null, "raman_active": true, "kinetic_energy": "O 71%, V 29%", "motion": "stretches V–O antisymmetrically"}, {"frequency_cm-1": 971, "symmetry": "Ag", "relative_intensity": null, "raman_active": true, "kinetic_energy": "O 88%", "motion": "stretches V–O"}, {"frequency_cm-1": 989, "symmetry": "B2u (∥ b)", "relative_intensity": 41, "raman_active": false, "kinetic_energy": "O 84%", "motion": "stretches V–O"}]}, "structure": {"cell": {"a": 5.497, "b": 8.067, "c": 5.822}, "sites": [["Al", "4a", 0, 0, 0], ["V", "4c", 0, 0.3578, 0.25], ["O", "8f", 0, 0.2334, 0.0257], ["O", "8g", 0.2286, 0.9807, 0.25]], "relaxed_in": "r²SCAN", "starting_structure": "a calculated one from the Alexandria database"}, "ground_state": {"method": "r²SCAN", "program": "dft", "energy_above_hull_meV_per_atom": 21, "magnetic_order": "none"}, "notes_on_the_results": {"notes": ["The second strongest line, at 689 cm⁻¹, is 89% as strong as the strongest, so a small error could make them change places.", "The Born charges, as means over directions and each element's atoms, are 3.67 for Al, 3.56 for V and −1.81 for O. A line's dipole needn't follow from the mean Born charges, since their principal values run from −3.59 to −0.83 for O.", "The remaining notes are on the crystal's structure and ground state.", "The crystal lies 21 meV per atom above another structure of this formula, one from the Materials Project in space group P-1."]}, "run_times": {"this_property": ["r²SCAN DFPT Γ-point phonons, permittivity and Born charges with their ground state (12 atoms, 72 k-points, further k-points of its own for the field's response): 15 s on 16 vCPUs (Intel Xeon)."]}}